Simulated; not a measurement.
{"formula": "Sr4Zr3O10", "space_group": "I4/mmm", "property": "electronic permittivity and Born charges", "method": {"name": "HSE06 perturbation theory, with the ions held, on the structure from r²SCAN", "program": "dft", "known_error": "In our tests of HSE06 on 19 crystals without moments, the electronic permittivity was typically 2% from the measured one, and at worst 35% too low."}, "notes": ["The indices and the reflectance, at normal incidence, hold well below the gap and above the vibrations, and the polarisability is by Clausius and Mossotti's relation. A single permittivity is a mean over directions, and the single index and the reflectance follow from the mean electronic permittivity. The principal indices are listed lowest first, and the birefringence is their spread.", "Tensors have x along a and y in the plane of a and b, and a Born tensor is that of the atom at its site's listed position, with a row for each direction of the field. An element's sites are numbered in the structure's order.", "The remaining notes are on the crystal's structure and ground state.", "The gap in r²SCAN is typically 20 to 30% too narrow, by our tests."], "caution": "Some of these results are doubtful; see the notes after them.", "values": {"electronic_permittivity": 3.84, "refractive_index": 1.96, "principal_refractive_indices": [1.957, 1.957, 1.965], "birefringence": 0.009, "reflectance_below_the_gap": 0.105, "electronic_polarisability_Å3_per_formula_unit": 29.1, "electronic_permittivity_tensor": [[3.83, 0, 0], [0, 3.83, 0], [0, 0, 3.86]], "born_charges_e": [{"site": "Sr1", "mean": 2.48, "tensor": [[2.31, 0, 0], [0, 2.31, 0], [0, 0, 2.82]]}, {"site": "Sr2", "mean": 2.53, "tensor": [[2.56, 0, 0], [0, 2.56, 0], [0, 0, 2.48]]}, {"site": "Zr1", "mean": 5.71, "tensor": [[5.76, 0, 0], [0, 5.76, 0], [0, 0, 5.61]]}, {"site": "Zr2", "mean": 5.62, "tensor": [[5.71, 0, 0], [0, 5.71, 0], [0, 0, 5.45]]}, {"site": "O1", "mean": -2.76, "tensor": [[-1.85, 0, 0], [0, -4.65, 0], [0, 0, -1.77]]}, {"site": "O2", "mean": -2.74, "tensor": [[-1.85, 0, 0], [0, -1.85, 0], [0, 0, -4.5]]}, {"site": "O3", "mean": -2.52, "tensor": [[-1.88, 0, 0], [0, -1.88, 0], [0, 0, -3.81]]}, {"site": "O4", "mean": -2.74, "tensor": [[-1.87, 0, 0], [0, -4.61, 0], [0, 0, -1.74]]}]}, "structure": {"cell": {"a": 4.142, "c": 29.234}, "sites": [["Sr", "4e", 0, 0, 0.2958], ["Sr", "4e", 0, 0, 0.4302], ["Zr", "2a", 0, 0, 0], ["Zr", "4e", 0, 0, 0.1428], ["O", "4c", 0, 0.5, 0], ["O", "4e", 0, 0, 0.071], ["O", "4e", 0, 0, 0.2138], ["O", "8g", 0, 0.5, 0.1413]], "relaxed_in": "r²SCAN", "starting_structure": "a calculated one from the Alexandria database"}, "ground_state": {"method": "r²SCAN", "program": "dft", "energy_above_hull_meV_per_atom": 40, "magnetic_order": "none"}, "notes_on_the_results": {"notes": ["The structure's stability wasn't tested in HSE06. In r²SCAN a vibration at Γ is imaginary, at 48i cm⁻¹.", "The remaining notes are on the crystal's structure and ground state.", "Another structure of this formula, one from the Materials Project in space group Pbca, lies 35 meV per atom below the crystal."]}, "run_times": {"this_property": ["HSE06 single point (17 atoms, 25 k-points): 15 s on 16 vCPUs (AMD EPYC).", "HSE06 DFPT permittivity and Born charges with their ground state (17 atoms, 25 k-points): 4.4 min on 16 vCPUs (AMD EPYC).", "Together these used 74 vCPU-minutes."]}}